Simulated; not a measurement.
{"material": "amorphous Zr₅₄Hf₄₆ oxide", "family": "amorphous high-κ oxides", "design": {"base": "Hf", "second": "Zr", "second_percent": 54, "third": null, "third_percent": 0, "fourth": null, "fourth_percent": 0, "nitrogen": 0}, "nominal_atomic_percent": {"Hf": 15.33, "O": 66.67, "Zr": 18.0}, "method": "One cell of this glass, which learned potentials quenched from the melt and DFT then relaxed. One cell's values scatter about the glass's. Springs kept the hot anions from pairing. So fast a quench leaves more disorder than a real glass has, and the composition may really crystallise or unmix. VASP then calculated the cells in r²SCAN+rVV10 at one k-point, without spin. A learned potential proposes how the ions follow a strain or a field, and directions in which it slides are pinned. That can leave one cell's modulus a fifth too high. The moduli are Voigt's averages, an upper bound. Neighbours are counted within 1.32 times the cation's usual distance to its three nearest anions, and their means are over the cations. The mean bond length averages each kind of bond's median. The formation energy is from the elements' crystals and molecules, with no correction. The electrons' responses are plain r²SCAN's. The spectrum is of independent electrons on a finer mesh, with the empty bands raised by HSE06's shift. Tauc's line is fitted where α is 30,000 to 200,000 per cm, and no gap is given where it ends well below the cells' lowest transitions. The index is at 633 nm, from ε∞ in a finite field, with that spectrum's dispersion.", "check_against_measurements": {"summary": "Against measurements on dense films and bulk glasses of oxides and oxynitrides, this method's mean error, and its root-mean-square error in a change, were: density 1% low and 5% (45 cases); Young's modulus 18% low and 21% (29 cases); index 1% high and 3% (34 cases); dielectric constant κ 3% low and 37% (76 cases); Tauc gap 13% low and 23% (31 cases, and 1 with no value). Over amorphous materials of all sorts, they were 1% high and 2% for 50 bond lengths, and 1% high and 13% for 53 coordination numbers. No formation energy or thermal conductivity was compared.", "properties": {"density": {"bar": "met", "least_change_taken_as_resolved": "12%"}, "Young's modulus": {"bar": "missed, with an error in a change of 21% (23% among films), against a bar of 11% and 64% for predicting no change", "least_change_taken_as_resolved": "26%"}, "refractive index": {"bar": "missed, with an error in a change of 4.1% among films, against a bar of 3.5% and 19% for predicting no change", "least_change_taken_as_resolved": "7%"}, "dielectric constant κ": {"bar": "missed, with an error in a change of 37% (45% among films), against a bar of 15% and 90% for predicting no change", "least_change_taken_as_resolved": "57%"}, "Tauc gap": {"bar": "missed, with an error in a change of 23%, against a bar of 9% and 39% for predicting no change", "least_change_taken_as_resolved": "26%"}, "mean bond length": {"bar": "missed, with an error in a change of 2.7% among films, against a bar of 2% and 22% for predicting no change", "least_change_taken_as_resolved": "4%"}, "mean coordination number": {"bar": "missed, with an error in a change of 13% (15% among films), against a bar of 10% and 69% for predicting no change", "least_change_taken_as_resolved": "17%"}}}, "known_limit": "In the comparison with measurements, five of nine films with much La or Zr had a calculated κ of 1.6 to 1.8 times the measured one, though two of LaLuO₃ had a third too little. So a rise in κ that comes from adding either may not be real.", "atoms_in_the_cell": {"Hf": 15, "O": 66, "Zr": 18}, "density_g_per_cm3": 7.133, "youngs_modulus_gpa": 147.601, "mean_coordination": 6.333, "mean_bond_length_angstrom": 2.116, "formation_energy_ev_per_atom": -3.664, "static_dielectric_constant": 18.973, "refractive_index": 2.13, "tauc_gap_ev": 5.149, "bulk_modulus_gpa": 140.052, "shear_modulus_gpa": 55.726, "electronic_dielectric_constant": 4.39, "hse06_gap_between_levels_at_gamma_ev": 4.771, "failures": [], "structure_from_the_learned_potential": {"cubic_cell_side_angstrom": 10.783, "positions_angstrom": {"Hf": [[1.576, 9.851, 6.937], [0.784, 3.497, 1.944], [3.194, 5.727, 1.532], [5.864, 5.681, 5.995], [7.562, 8.471, 6.14], [6.054, 1.044, 2.179], [4.186, 0.319, 5.385], [2.307, 5.194, 5.174], [6.263, 8.72, 3.292], [1.477, 2.065, 4.973], [4.588, 3.397, 3.822], [4.844, 5.143, 9.12], [6.146, 2.219, 8.353], [3.74, 8.949, 1.133], [6.516, 10.432, 10.16]], "O": [[4.982, 10.039, 2.513], [1.22, 5.634, 1.933], [0.868, 6.057, 9.743], [9.677, 4.3, 2.345], [0.175, 0.059, 8.026], [2.04, 8.928, 2.527], [7.288, 3.291, 9.754], [10.687, 2.222, 6.071], [4.471, 2.509, 2.05], [0.828, 9.752, 5.043], [4.815, 5.312, 0.407], [3.282, 3.203, 5.302], [9.947, 7.725, 10.268], [6.067, 9.812, 5.145], [3.653, 5.16, 3.402], [5.081, 8.996, 10.411], [7.295, 6.627, 7.069], [7.71, 2.475, 6.889], [7.69, 0.72, 8.881], [7.522, 2.493, 2.11], [8.53, 5.718, 0.08], [7.931, 8.919, 9.877], [9.228, 8.16, 7.577], [4.591, 3.079, 9.478], [2.817, 0.829, 3.82], [2.564, 9.279, 8.771], [8.558, 2.257, 4.367], [5.497, 1.299, 6.55], [5.074, 0.357, 8.807], [1.1, 7.724, 7.277], [4.923, 7.431, 2.135], [9.392, 7.864, 5.012], [2.471, 0.871, 6.391], [9.131, 4.931, 5.334], [7.683, 10.75, 1.063], [2.883, 5.124, 8.716], [6.251, 4.275, 4.592], [5.546, 1.542, 4.133], [10.082, 10.433, 10.311], [1.931, 2.423, 9.394], [10.189, 2.812, 8.66], [10.692, 4.062, 0.042], [8.466, 10.386, 6.358], [0.303, 1.671, 3.237], [1.328, 3.839, 3.914], [7.614, 10.731, 3.49], [2.799, 7.361, 0.27], [10.324, 10.154, 2.35], [9.617, 1.937, 0.781], [5.77, 4.316, 7.522], [6.475, 6.402, 9.668], [3.654, 9.423, 6.365], [1.369, 1.707, 0.956], [7.122, 4.958, 2.056], [2.994, 0.004, 0.792], [5.442, 1.116, 0.313], [6.508, 7.291, 4.709], [7.466, 8.099, 1.808], [3.95, 5.988, 5.938], [9.564, 5.434, 8.008], [0.998, 6.698, 4.745], [6.55, 9.061, 7.768], [10.083, 7.609, 2.067], [0.954, 4.811, 6.746], [4.277, 7.162, 8.447], [2.626, 3.87, 0.92]], "Zr": [[9.417, 3.458, 6.836], [3.5, 2.102, 0.131], [0.174, 1.454, 9.948], [7.264, 0.948, 5.443], [10.337, 6.61, 6.405], [8.403, 3.621, 0.491], [10.496, 6.151, 0.657], [2.296, 7.245, 8.944], [0.26, 8.308, 3.756], [9.181, 9.074, 0.829], [8.2, 4.154, 3.691], [6.491, 6.436, 0.946], [9.095, 10.096, 8.38], [1.599, 0.135, 2.356], [1.033, 4.243, 8.879], [8.326, 6.852, 8.999], [9.121, 1.091, 2.612], [4.609, 9.21, 8.201]]}}, "structure_relaxed_by_dft": {"cubic_cell_side_angstrom": 10.776, "positions_angstrom": {"Hf": [[1.588, 9.843, 6.931], [0.787, 3.5, 1.954], [3.192, 5.728, 1.539], [5.877, 5.674, 5.983], [7.559, 8.473, 6.133], [6.049, 1.048, 2.17], [4.196, 0.31, 5.368], [2.31, 5.192, 5.188], [6.255, 8.71, 3.282], [1.476, 2.052, 4.979], [4.573, 3.383, 3.826], [4.837, 5.141, 9.109], [6.133, 2.213, 8.347], [3.735, 8.944, 1.143], [6.508, 10.422, 10.153]], "O": [[4.973, 10.042, 2.522], [1.218, 5.637, 1.941], [0.867, 6.045, 9.749], [9.675, 4.31, 2.338], [0.182, 0.049, 8.018], [2.051, 8.923, 2.527], [7.273, 3.291, 9.748], [10.673, 2.218, 6.068], [4.473, 2.511, 2.045], [0.843, 9.771, 5.027], [4.807, 5.314, 0.4], [3.274, 3.203, 5.315], [9.952, 7.724, 10.261], [6.058, 9.802, 5.145], [3.646, 5.143, 3.403], [5.08, 8.983, 10.413], [7.315, 6.622, 7.054], [7.697, 2.476, 6.884], [7.682, 0.719, 8.877], [7.514, 2.499, 2.118], [8.518, 5.714, 0.073], [7.933, 8.919, 9.867], [9.23, 8.159, 7.57], [4.586, 3.082, 9.465], [2.827, 0.844, 3.813], [2.554, 9.279, 8.769], [8.554, 2.254, 4.361], [5.494, 1.289, 6.546], [5.064, 0.353, 8.803], [1.108, 7.715, 7.262], [4.909, 7.429, 2.144], [9.389, 7.878, 5.007], [2.484, 0.861, 6.384], [9.115, 4.936, 5.331], [7.672, 10.745, 1.063], [2.874, 5.127, 8.702], [6.237, 4.274, 4.579], [5.55, 1.542, 4.133], [10.084, 10.424, 10.311], [1.925, 2.421, 9.386], [10.175, 2.809, 8.653], [10.685, 4.044, 0.046], [8.456, 10.38, 6.356], [0.305, 1.666, 3.243], [1.346, 3.83, 3.914], [7.603, 10.706, 3.484], [2.788, 7.363, 0.277], [10.323, 10.143, 2.355], [9.606, 1.93, 0.794], [5.773, 4.319, 7.511], [6.469, 6.392, 9.645], [3.653, 9.409, 6.36], [1.37, 1.713, 0.962], [7.119, 4.958, 2.051], [3.0, 0.006, 0.794], [5.445, 1.129, 0.3], [6.502, 7.286, 4.708], [7.453, 8.096, 1.793], [3.959, 5.985, 5.934], [9.566, 5.427, 8.003], [1.003, 6.692, 4.741], [6.549, 9.043, 7.774], [10.073, 7.606, 2.069], [0.945, 4.795, 6.733], [4.271, 7.156, 8.449], [2.619, 3.876, 0.919]], "Zr": [[9.409, 3.459, 6.838], [3.501, 2.106, 0.13], [0.167, 1.46, 9.953], [7.26, 0.952, 5.44], [10.329, 6.606, 6.391], [8.395, 3.619, 0.491], [10.486, 6.145, 0.661], [2.286, 7.244, 8.95], [0.266, 8.304, 3.749], [9.178, 9.07, 0.832], [8.188, 4.155, 3.684], [6.486, 6.431, 0.927], [9.096, 10.089, 8.375], [1.6, 0.142, 2.357], [1.033, 4.242, 8.878], [8.323, 6.845, 8.979], [9.114, 1.081, 2.621], [4.599, 9.198, 8.2]]}}, "run_times": ["melt and quench on the learned potential PET-MAD-S 1.6 (with VASP's single points, to correct its pressure), 6 runs (99 to 102 atoms): 7,047 to 10,570 s each on 4 vCPUs (AMD EPYC).", "r²SCAN+rVV10 relaxation in VASP, 6 runs (99 to 102 atoms): 249 to 470 s each on 16 vCPUs (AMD EPYC, Intel Xeon).", "r²SCAN response to a field in VASP, 4 runs (99 to 102 atoms): 1,124 to 2,109 s each on 16 vCPUs (AMD EPYC, Intel Xeon).", "r²SCAN+rVV10 force constants in VASP, 4 runs (99 to 102 atoms): 477 to 1,053 s each on 16 vCPUs (AMD EPYC, Intel Xeon).", "r²SCAN+rVV10 elastic constants in VASP, 6 runs (99 to 102 atoms): 745 to 2,240 s each on 16 vCPUs (AMD EPYC, Intel Xeon).", "HSE06 levels in VASP, 4 runs (99 to 102 atoms): 198 to 410 s each on 16 vCPUs (AMD EPYC).", "r²SCAN optical spectrum in VASP, 4 runs (99 to 102 atoms): 616 to 945 s each on 16 vCPUs (AMD EPYC)."]}